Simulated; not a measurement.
{"formula": "AgBiSe2", "space_group": "R-3m", "property": "orbital make-up of the electronic states", "method": {"name": "r²SCAN, with Löwdin's projections of the states", "program": "our DFT code", "known_error": "In our tests on 61 crystals, our DFT code and VASP agreed within 0.05 eV on a centre and 1 point on a share nine times in ten, but another choice of orbitals often changes a share by 10 to 60% of itself, and typically moves a centre by 0.1 eV, or by 0.3 for an early metal's d and 0.7 for a metal's p."}, "notes": ["Our DFT code projects the states on free atoms' orbitals, made orthogonal by Löwdin's method, and our own script averages over energy, so counts and shares are approximate.", "A shell's centre is the mean energy of the middle 80% of its filled states, over all its element's atoms, and its marks are the means around their 10% and 90% points. Its count includes its share of the bonds, so a formally empty shell has one too.", "Energies are from the valence-band top, and states are counted down to −12 eV, or −17 for Bi 6s, Bi 6p and Se 4p. A shell may have gaps between its marks, so its centre is a mean and needn't be a level. Weight in a distant band can pull a mark far out, and the centre too.", "The shares of the highest filled and the lowest empty state are means over any states that are degenerate with them. Those within 0.3 eV can differ, since a flatter band nearby can outweigh that state.", "The rest of the states lies in shells that aren't named, such as most elements' outer s, or in no orbital, as between the atoms. Most metals' empty p shells aren't projected on, so their neighbours' counts and shares take in part of that weight.", "These states are calculated without spin–orbit coupling, which would split Bi 6p and Se 4p, and could mix or swap the make-up of the band edges.", "The remaining notes are on the crystal's structure and ground state.", "A measured crystal that otherwise matches it is reported with a distortion to a lower symmetry, which the calculated one lacks.", "r²SCAN puts Cu's and Ag's filled d levels too high, so such a compound's gap is typically 0.6 to 1.1 eV too narrow, and can close.", "With spin–orbit coupling a gap in r²SCAN is usually too narrow, so it needn't be nearer the real one than the gap without."], "caution": "The crystal's structure or ground state is in some doubt; see the notes after the results.", "structure": {"cell": {"a": 4.171, "c": 19.801}, "sites": [["Ag", "3a", 0, 0, 0], ["Bi", "3b", 0, 0, 0.5], ["Se", "6c", 0, 0, 0.2538]], "relaxed_in": "r²SCAN", "starting_structure": "a measured one from the Crystallography Open Database"}, "values": {"filled_shells": {"Ag 4d": {"electrons_per_atom": 9.9, "centre_eV": -3.63, "lower_mark_eV": -4.5, "upper_mark_eV": -2.2}, "Bi 6s": {"electrons_per_atom": 2.0, "centre_eV": -10.7, "lower_mark_eV": -13.9, "upper_mark_eV": -4.4}, "Bi 6p": {"electrons_per_atom": 2.3, "centre_eV": null, "lower_mark_eV": null, "upper_mark_eV": -1.6}, "Se 4p": {"electrons_per_atom": 4.7, "centre_eV": -2.9, "lower_mark_eV": -5.3, "upper_mark_eV": -0.8}}, "shares_within_0.3_eV_of_the_valence_band_top_percent": {"Se 4p": 72, "Ag 4d": 15, "Bi 6s": 8, "Bi 6p": 2, "the rest": 2}, "shares_within_0.3_eV_of_the_conduction_band_bottom_percent": {"Bi 6p": 61, "Se 4p": 8, "Ag 4d": 1, "the rest": 30}, "shares_of_the_highest_filled_state_percent": {"Se 4p": 74, "Ag 4d": 15, "Bi 6s": 9, "the rest": 2}, "shares_of_the_lowest_empty_state_percent": {"Bi 6p": 68, "Ag 4d": 1, "the rest": 31}}, "ground_state": {"method": "r²SCAN", "program": "our DFT code", "energy_above_hull_meV_per_atom": 0, "magnetic_order": "none"}, "notes_on_the_results": {"notes": ["Part of Bi 6p lies far down, among the s bands, which pull its lower mark down to −11.0 eV, and can pull its centre too, which comes out at −4.18 eV, so neither is given as a value.", "The remaining notes are on the crystal's structure and ground state.", "The crystal's relaxation began in space group P-3m1 with 12 atoms in the primitive cell, and ended within 0.03 Å of the higher symmetry of space group R-3m.", "Learned potentials relaxed some other structures of this formula and put them higher, and DFT didn't calculate them, so one may still be lower."]}, "run_times": {"this_property": ["Our DFT code, r²SCAN single point with density of states (4 atoms, 8×8×8 k-mesh, 16×16×16 k-mesh for the density of states): 27 s on 4 vCPUs (AMD EPYC)."]}}